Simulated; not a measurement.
{"formula": "Y2Fe14B", "space_group": "P4_2/mnm", "property": "a calculation that gave no result", "of": "relaxed structure and ground state", "method": {"name": "rev-vdW-DF2", "program": "VASP 6.6.1", "in_general": "The crystal is relaxed with density functional theory in VASP, a plane-wave PAW code, using rev-vdW-DF2, a nonlocal van der Waals functional, with spin. DFT starts from a learned potential's guess (PET-MAD or PET-OMat) where that lies near the starting structure, and from the starting structure too where the guess goes far. A few collinear magnetic orders are tried wherever a moment survives, and the relaxation keeps the starting symmetry unless such an order lowers it. All this is at 0 K, for perfectly ordered crystals, without zero-point energy, spin–orbit coupling or a Hubbard U. VASP gives the energies, forces and stresses, and our own optimiser moves the atoms and the cell, with the stress corrected for the finite cutoff."}, "notes": ["Its times may leave out other runs that it had begun."], "structure": {"relaxed_in": null, "starting_structure": "a measured one from the Crystallography Open Database", "before_relaxation": {"space_group": "P4_2/mnm", "cell": {"a": 8.758, "c": 12.005}, "sites": [["Y", "4f", 0.143, 0.143, 0], ["Y", "4g", 0.27, 0.73, 0], ["Fe", "4c", 0, 0.5, 0], ["Fe", "4e", 0, 0, 0.385], ["Fe", "8j", 0.182, 0.182, 0.254], ["Fe", "8j", 0.402, 0.402, 0.295], ["Fe", "16k", 0.037, 0.64, 0.176], ["Fe", "16k", 0.067, 0.724, 0.372], ["B", "4f", 0.377, 0.377, 0]]}}, "notes_on_the_results": {"notes": ["It was stopped before it finished."]}, "run_times": {"this_calculation": ["The learned potential PET-OMat, first guess at the structure, which DFT may not use (68 atoms): 11 s on 4 vCPUs (AMD EPYC).", "VASP, rev-vdW-DF2 single point (68 atoms, 8 k-points, spin-polarised, light settings): 30 min on 32 vCPUs (AMD EPYC).", "The learned potential PET-OMat, finite-difference Hessian to precondition DFT's relaxation (68 atoms): 20 s on 4 vCPUs (AMD EPYC).", "VASP, rev-vdW-DF2 relaxation, unfinished (68 atoms, 36 k-points, spin-polarised): 10 h on 32 vCPUs (AMD EPYC).", "Together these used 336 vCPU-hours."]}}